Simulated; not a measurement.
{"formula": "BaBS3", "space_group": "P1", "property": "effective masses", "method": {"name": "r²SCAN+rVV10 without spin–orbit coupling or phonons, as the bare bands' conductivity masses, averaged over each edge's carriers at 300 K", "program": "The DFT code and BoltzTraP2 26.3.1", "known_error": "In our tests against HSE06 with spin–orbit coupling, r²SCAN's mean masses were 8% off for the electrons of 12 semiconductors and 13% off for the holes of nine, which were mostly too light."}, "notes": ["A carrier's mass is the harmonic mean over directions.", "The distance to the next band is the least at one k-point, among the states within 0.1 eV of the edge.", "Coordinates of k are in the reciprocal axes of the conventional cell.", "The remaining notes are on the crystal's structure and ground state.", "The gap in r²SCAN+rVV10 is typically 20 to 30% too narrow, by our tests."], "caution": "The crystal's structure or ground state is in some doubt; see the notes after the results.", "structure": {"cell": {"a": 6.174, "b": 6.401, "c": 7.58, "alpha": 88.75, "beta": 77.74, "gamma": 59.67}, "sites": [["Ba", "1a", 0, 0, 0], ["Ba", "1a", 0.0525, 0.5237, 0.549], ["B", "1a", 0.4355, 0.2077, 0.843], ["B", "1a", 0.5421, 0.7387, 0.2769], ["S", "1a", -0.0173, 0.0693, 0.573], ["S", "1a", 0.112, 0.4404, 0.9519], ["S", "1a", 0.4647, 0.5396, 0.2138], ["S", "1a", 0.5771, 0.8927, 0.8614], ["S", "1a", 0.608, 0.3392, 0.6987], ["S", "1a", 0.6141, 0.9341, 0.3537]], "relaxed_in": "r²SCAN+rVV10", "starting_structure": "a calculated one from the Alexandria database"}, "values": {"electron_mass_mₑ": 1.3, "electron_masses_by_direction_mₑ": {"at 13° from the normal to the bc plane": 0.69, "at 20° from the normal to the ab plane": 2.5, "at 20° from b": 2.6}, "electron_density_of_states_mass_mₑ": 1.6, "effective_density_of_conduction_states_at_300_K_per_cm3": 5.1e+19, "conduction_bottom_at": "zone-boundary point k = (0.5, 0, 0)", "distance_to_the_next_conduction_band_eV": 0.43, "hole_mass_mₑ": 2.0, "hole_masses_by_direction_mₑ": {"at 18° from the normal to the ab plane": 1.4, "at 12° from [1−10]": 1.9, "at 14° from [110]": 3.8}, "hole_density_of_states_mass_mₑ": 2.2, "effective_density_of_valence_states_at_300_K_per_cm3": 8.5e+19, "valence_top_at": "zone-boundary point k = (0, 0.5, 0)", "distance_to_the_next_valence_band_eV": 0.22}, "ground_state": {"method": "r²SCAN+rVV10", "program": "dft", "energy_above_hull_meV_per_atom": 97, "magnetic_order": "none"}, "notes_on_the_results": {"notes": ["The remaining notes are on the crystal's structure and ground state.", "The crystal's relaxation moved far from the starting structure.", "Another structure of this formula, one from Alexandria in space group P1 too but with its atoms arranged differently, lies 42 meV per atom below the crystal."]}, "run_times": {"this_property": ["r²SCAN+rVV10 single point with band energies, 5 runs (10 atoms, 48 k-points): from 9 s (bands at 123 k-points) to 18 s (bands at 320 k-points) on 16 vCPUs (AMD EPYC), summing to 69 s.", "BoltzTraP2, band interpolation and Boltzmann transport (10 atoms, 4 bands, 638 irreducible k-points): 9 s on 4 vCPUs (AMD EPYC).", "Together these used 19 vCPU-minutes."]}}